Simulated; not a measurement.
{"formula": "Bi2WO6", "space_group": "Pca2_1", "property": "an insulator's optical gap, which is its quasiparticle gap less the exciton's binding", "method": {"name": "G₀W₀ with the Bethe–Salpeter equation, starting from the crystal as relaxed in r²SCAN", "program": "dft", "as_run": ["Optical gap by G₀W₀ and the Bethe–Salpeter equation, in the DFT code, from r²SCAN's states on its structure from r²SCAN. Spin–orbit coupling, phonons and the ions' screening are left out."], "by_quantity": ["optical gap: G₀W₀ and the Bethe–Salpeter equation, for the lowest exciton, which may be dark or indirect"], "in_general": "The lowest singlet exciton's binding energy is taken off G₀W₀'s gap from r²SCAN, which copper can make 1 eV too low. Spin–orbit coupling, phonons and the ions' screening are left out. The result missed 45 measured optical gaps above 3 eV by 0.4 eV on average, against HSE06's 0.8. It was 0.3 eV too high in d⁰ and f⁰ oxides under 5 eV, probably partly because our basis is incomplete, and averaged 0.3 too low above 5 eV. The DFT code calculates the quasiparticle levels and solves the equation. Our own scripts extrapolate both in k-points and basis, subtract the binding from the gap, and use the Wannier–Mott formula for an exciton that is too wide.", "caveats": ["No parameter was fitted to measurement, but r²SCAN is G₀W₀'s usual start here because it came nearest to measured gaps in tests, which may have included this crystal."]}, "notes": ["Optical gap by G₀W₀ and the Bethe–Salpeter equation, in the DFT code, from r²SCAN's states on its structure from r²SCAN. Spin–orbit coupling, phonons and the ions' screening are left out."], "values": {"optical_gap_by_G₀W₀_and_the_Bethe–Salpeter_equation_in_eV": 3.33, "energy_of_the_lowest_direct_exciton_by_G₀W₀_and_the_Bethe–Salpeter_equation_in_eV": 3.33, "excess_of_the_least_direct_gap_over_the_band_gap_by_G₀W₀_before_the_exciton_in_eV": 0, "binding_energy_of_the_exciton_that_the_optical_gap_counts_in_eV": 0.4, "band_gap_by_G₀W₀_before_the_exciton_in_eV": 3.73, "is_found_to_have_a_dark_or_weak_lowest_exciton_with_no_bright_line_within_0.4_eV_(counted_as_no_if_its_brightness_isn't_calculated)": false}, "structure": {"cell": {"a": 5.48, "b": 16.569, "c": 5.5}, "sites": [["Bi", "4a", 0.0228, 0.0768, 0], ["Bi", "4a", 0.0242, 0.5768, 0.4917], ["W", "4a", -0.0042, 0.7503, 0.0297], ["O", "4a", 0.0701, 0.1422, 0.6092], ["O", "4a", 0.0755, 0.643, 0.0977], ["O", "4a", 0.2149, 0.7694, 0.7952], ["O", "4a", 0.2283, 0.2688, 0.8498], ["O", "4a", 0.2356, 1.0003, 0.2863], ["O", "4a", 0.2352, 0.5005, 0.7766]], "relaxed_in": "r²SCAN", "starting_structure": "a measured one from the Crystallography Open Database"}, "notes_on_the_results": {"notes": ["Band gap by G₀W₀: 3.73 eV, direct, at Γ. Other k-points, in another valley or along a flat band, lie so near an edge in energy that whether the gap is direct is too close to tell. Taken at face value, the conduction band is 0.04 eV higher at a point near k = (0.17, 0.5, 0) than at Γ. Here k is in the reciprocal axes of the conventional cell.", "On r²SCAN's bands, all moved by one shift, the equation binds the lowest singlet exciton by 0.40 eV below the least direct gap, with an electronic permittivity of 5.20 in the random-phase approximation, after numerical corrections to the 0.43 and 0.40 eV that meshes of 12 and 36 k-points give. G₀W₀'s own levels, by a run on a coarse mesh, hardly change that.", "The lowest singlet is dark, with an oscillator strength of only about 0.005 per nm³. It sets the optical gap all the same, since it can still absorb a little, by itself or with a phonon. No bright line lies below the direct gap.", "Optical gap: 3.33 eV, with a numerical error of about 0.06 eV.", "Spin–orbit coupling narrows r²SCAN's gap by 0.07 eV, which isn't included."], "on_the_method": {"uncertainty_of_the_calculation": {"optical gap": "0.06 eV"}}}, "run_times": {"this_calculation": ["G₀W₀@r²SCAN quasiparticle energies with their ground state, 3 runs (36 atoms): from 50 s (2 k-points, 1,294 bands, 100 eV screening cutoff) to 3.2 min (4 k-points, 1,294 bands, 100 eV screening cutoff) on 4 vCPUs (AMD EPYC), summing to 5.7 min.", "G₀W₀@r²SCAN quasiparticle energies with their ground state, 2 runs (36 atoms): 92 s (2 k-points, 2,623 bands, 165 eV screening cutoff) and 2.6 min (12 k-points, 1,294 bands, 100 eV screening cutoff) on 16 vCPUs (AMD EPYC).", "G₀W₀@r²SCAN quasiparticle energies with their ground state (36 atoms, 2 k-points, 4,974 bands, 260 eV screening cutoff): 2.7 min on 60 vCPUs (AMD EPYC).", "r²SCAN single point with band energies, 2 runs (36 atoms, 18 k-points): 27 s (bands at 5 k-points) and 29 s (bands at 3 k-points) on 4 vCPUs (AMD EPYC).", "r²SCAN single point with band energies, 2 runs (36 atoms, 100 k-points): 48 s (bands at 13 k-points) and 79 s (bands at 53 k-points) on 16 vCPUs (Intel Xeon).", "r²SCAN DFPT permittivity and Born charges with their ground state (36 atoms, 50 k-points, 144-point k-mesh for the field's response in a reduced basis): 13 min on 16 vCPUs (AMD EPYC).", "BSE@r²SCAN singlet and triplet excitons with their ground state and RPA screening, 3 runs (36 atoms, 37 valence and 12 conduction bands, 401 empty bands in the screening, 50 eV screening cutoff): from 1.7 min (12 k-points) to 7.9 min (36 k-points) on 16 vCPUs (AMD EPYC), summing to 13 min.", "BSE@r²SCAN singlet and triplet excitons with their ground state and RPA screening (36 atoms, 12 k-points, 68 valence and 39 conduction bands, 1,309 empty bands in the screening, 110 eV screening cutoff): 20 min on 32 vCPUs (AMD EPYC).", "BSE@G₀W₀@r²SCAN singlet exciton with its quasiparticle energies and ground state (36 atoms, 12 k-points, 37 valence and 12 conduction bands, 1,134 empty bands in the screening, 100 eV screening cutoff): 43 min on 16 vCPUs (Intel Xeon).", "r²SCAN+SOC single point with band energies (36 atoms, 18 k-points, with a search for the band edges over many further k-points): 3.4 min on 16 vCPUs (Intel Xeon).", "Together these used 35 vCPU-hours."]}}